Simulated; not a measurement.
{"formula": "LaZnCl5", "space_group": "C2/c", "property": "relaxed structure and formation energy", "method": {"name": "r²SCAN+rVV10", "program": "dft"}, "notes": ["A learned potential took the relaxation's first steps, and DFT finished it. No distortion of lower symmetry was looked for, except any that an order of spins or orbitals brings, so the crystal may be unstable against one.", "The hull is built from a list of measured and predicted phases of these elements, in the same method. Most of those were relaxed by a learned potential and then loosely by DFT, which in a few left the potential's cell as it was.", "A label such as Cl1 counts that element's sites, in the structure's order.", "The formation energy is relative to double hcp La, hcp Zn and Cl₂ molecules.", "Our list of phases has no other structure of this formula, so none was compared.", "The gap of a halide in r²SCAN+rVV10 is typically 25 to 35% too narrow, by our tests."], "values": {"formation_energy_eV_per_atom": -2.124, "energy_above_hull_meV_per_atom": 126, "cohesive_energy_eV_per_atom": 3.91, "band_gap_eV": 4.84, "gap_is_direct": false, "least_direct_gap_eV": 4.88, "density_g_per_cm3": 2.91, "volume_Å3_per_atom": 31.06, "magnetic_order": "none", "dimensions_of_bonding": 3, "is_polar": false, "nearest_neighbours_Å": {"Zn–Cl": 2.26, "La–Cl": 2.77}, "neighbours": {"La": "6 Cl (2 at 2.77, 2 at 2.79 and 2 at 2.80 Å) [LaCl₆ octahedron, angles 85 to 95°]", "Zn": "4 Cl (2 at 2.26 and 2 at 2.27 Å) [ZnCl₄ tetrahedron, angles 105 to 119°]", "Cl1": "2 La at 2.77 Å (148° apart)", "Cl2": "1 Zn at 2.27 Å and 1 La at 2.79 Å", "Cl3": "1 Zn at 2.26 Å and 1 La at 2.80 Å"}, "lowest_mixture_of_other_formulas": [{"formula": "LaCl3", "space_group": "P6_3/m", "share_of_atoms": 0.571, "formation_energy_eV_per_atom": -2.871, "structure_is_from": "the Materials Project"}, {"formula": "ZnCl2", "space_group": "P4_2/nmc", "share_of_atoms": 0.429, "formation_energy_eV_per_atom": -1.424, "structure_is_from": "the Materials Project"}], "energy_above_that_mixture_meV_per_atom": 126}, "structure": {"cell": {"a": 10.537, "b": 9.086, "c": 10.347, "beta": 118.62}, "sites": [["La", "4c", 0.25, 0.25, 0], ["Zn", "4e", 0, 0.1687, 0.25], ["Cl", "4e", 0, 0.6666, 0.25], ["Cl", "8f", 0.1234, 0.3201, 0.175], ["Cl", "8f", 0.155, 0.0429, 0.4536]], "relaxed_in": "r²SCAN+rVV10", "before_relaxation": {"source": "a calculated one from the Alexandria database", "space_group": "C2/c", "cell": {"a": 10.702, "b": 9.857, "c": 10.423, "beta": 119.12}, "sites": [["La", "4c", 0.25, 0.25, 0], ["Zn", "4e", 0, 0.1436, 0.25], ["Cl", "4e", 0, 0.6669, 0.25], ["Cl", "8f", 0.1189, 0.2891, 0.1728], ["Cl", "8f", 0.1626, 0.0221, 0.448]]}}, "notes_on_the_results": {"notes": ["Through its 6 Cl, La shares corners with 2 La (La–Cl–La 148°) and 4 Zn. Through its 4 Cl, Zn shares corners with 4 La.", "No moments survive from a start with parallel spins.", "The band gap is indirect, from a point near k = (0.32, 0.03, −0.4) to a point near k = (0.92, 0.04, −0.25). The least direct gap lies at a point near k = (0.4, 0.09, −0.4). Here k is in the reciprocal axes of the conventional cell."], "on_the_method": {"known_error": "On compounds with a large volume per atom in our tests, it missed measured formation enthalpies by 0.06 eV per atom and volumes by 1.7% on average. Its competing phases and elements may have used any of our builds. Put on one zero, their energies agreed within 0.13 meV per atom in nine of ten, but about one magnetic run in fifty ended in another state."}}, "run_times": {"relaxation_and_ground_state": ["The learned potential PET-MAD, first guess at the structure, which DFT may not use (14 atoms): 12 s on 4 vCPUs (AMD EPYC).", "r²SCAN+rVV10 single point, 2 runs (14 atoms): 5 s (96 k-points) and 16 s (30 k-points, spin-polarised) on 16 vCPUs.", "r²SCAN+rVV10 relaxation (14 atoms, 30 k-points, 6 steps): 16 s on 16 vCPUs (Intel Xeon).", "r²SCAN+rVV10 single point with band energies, 3 runs (14 atoms, 30 k-points): from 9 s (bands at 34 k-points) to 19 s (bands at 49 k-points) on 16 vCPUs (Intel Xeon), summing to 41 s.", "Together these used 22 vCPU-minutes."]}}